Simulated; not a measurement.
{"formula": "La3GeTe2", "space_group": "C2/c", "property": "Bader charges", "method": {"name": "r²SCAN+rVV10, with Bader's analysis of the density", "program": "our DFT code", "known_error": "In our tests on over 100 crystals, our DFT code's and VASP's mean charges of an element differed by 0.01 e in the median, and by about 0.3 e at most, in perchlorates, where our DFT code's match a calculation with all the electrons."}, "notes": ["A Bader charge is not an oxidation state: in a salt it's usually smaller, and in an alloy it also counts how the atoms share the space.", "Our own script averages the atoms' charges, and gives any maximum of the density on a bond between two like atoms of a non-metal or metalloid to those atoms.", "Electrons between the atoms, as in an electride, count as an atom's unless the density has a maximum there.", "The values leave out spin–orbit coupling."], "structure": {"cell": {"a": 7.909, "b": 13.56, "c": 7.802, "beta": 109.59}, "sites": [["La", "4c", 0.25, 0.25, 0], ["La", "8f", 0.2248, 0.0757, 0.4975], ["Ge", "4e", 0, 0.9124, 0.25], ["Te", "4e", 0, 0.2566, 0.25], ["Te", "4e", 0, 0.5821, 0.25]], "relaxed_in": "r²SCAN+rVV10", "starting_structure": "a calculated one from the Alexandria database"}, "values": {"mean_charges_e": {"La": 1.55, "Ge": -1.91, "Te": -1.37}, "mean_basin_volumes_Å3": {"La": 24.5, "Ge": 38.8, "Te": 42.4}}, "ground_state": {"method": "r²SCAN+rVV10", "program": "our DFT code", "energy_above_hull_meV_per_atom": 13, "magnetic_order": "none"}, "notes_on_the_results": {"notes": ["The remaining notes are on the crystal's structure and ground state.", "The crystal lies 13 meV per atom above another structure of this formula, one from Alexandria in space group Fddd."]}, "run_times": {"this_property": ["Our DFT code, r²SCAN+rVV10 single point with Bader charges (12 atoms, 294 k-points): 77 s on 16 vCPUs (Intel Xeon)."]}}